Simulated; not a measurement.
{"formula": "SrAgCuSe2", "space_group": "C2/m", "property": "effective masses", "method": {"name": "r²SCAN without spin–orbit coupling or phonons, as the bare bands' conductivity masses, averaged over each edge's carriers at 300 K", "program": "The DFT code and BoltzTraP2 26.3.1"}, "notes": ["A carrier's mass is the harmonic mean over directions.", "The distance to the next band is the least at one k-point, among the states within 0.1 eV of the edge.", "The remaining notes are on the crystal's structure and ground state.", "r²SCAN puts Cu's and Ag's filled d levels too high, so such a compound's gap is typically 0.6 to 1.1 eV too narrow, and can close."], "caution": "Some of these results are doubtful; see the notes after them.", "structure": {"cell": {"a": 12.372, "b": 4.167, "c": 10.07, "beta": 118.92}, "sites": [["Ag", "4i", 0.0823, 0, 0.4239], ["Sr", "4i", 0.3226, 0, 0.8406], ["Cu", "4i", 0.4236, 0, 0.2472], ["Se", "4i", 0.0738, 0, 0.8778], ["Se", "4i", 0.3186, 0, 0.3934]], "relaxed_in": "r²SCAN", "starting_structure": "a calculated one from the Alexandria database"}, "values": {"electron_mass_mₑ": 0.18, "electron_masses_by_direction_mₑ": {"along b": 0.13, "at 3° from c": 0.19, "at 3° from the normal to the bc plane": 0.26}, "electron_density_of_states_mass_mₑ": 0.17, "effective_density_of_conduction_states_at_300_K_per_cm3": 1.8e+18, "conduction_bottom_at": "Γ", "distance_to_the_next_conduction_band_eV": 0.29, "hole_mass_mₑ": 0.5, "hole_masses_by_direction_mₑ": {"along b": 0.21, "at 6° from the normal to the ab plane": 0.84, "at 6° from a": 14}, "hole_density_of_states_mass_mₑ": 1.7, "effective_density_of_valence_states_at_300_K_per_cm3": 5.4e+19, "valence_top_at": "Γ", "distance_to_the_next_valence_band_eV": 0.02}, "ground_state": {"method": "r²SCAN", "program": "dft", "energy_above_hull_meV_per_atom": 94, "magnetic_order": "none"}, "notes_on_the_results": {"notes": ["The gap of these bands, 0.76 eV, is well under HSE06's with spin–orbit coupling, 1.27, so a light band's mass is probably too light.", "The remaining notes are on the crystal's structure and ground state.", "The crystal's relaxation moved far from the starting structure."], "on_the_method": {"known_error": "These bands' gap is far from HSE06's, which our tests don't cover, and a light band's mass can then be off by a factor of two or more."}}, "run_times": {"this_property": ["r²SCAN single point with band energies, 5 runs (10 atoms, 108 k-points): from 10 s (bands at 72 k-points) to 20 s (bands at 204 k-points) on 16 vCPUs (AMD EPYC), summing to 81 s.", "r²SCAN single point with band energies, 2 runs (10 atoms, 108 k-points): 13 s (bands at 1 k-point) and 17 s (bands at 22 k-points) on 4 vCPUs (AMD EPYC).", "BoltzTraP2, band interpolation and Boltzmann transport (10 atoms, 5 bands, 533 irreducible k-points): 29 s on 4 vCPUs (AMD EPYC).", "Together these used 26 vCPU-minutes."]}}